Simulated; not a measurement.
{"material": "amorphous Zr₀.₉Zn₀.₁O₁.₃₈N₀.₃₅ on Si", "family": "amorphous insulators on silicon, germanium and other cubic channels", "design": {"channel": "Si", "host": "Zr", "guest": "Zn", "share": 0.1, "nitrogen": 0.2}, "what": "one periodic stack of amorphous Zr₀.₉Zn₀.₁O₁.₃₈N₀.₃₅ and Si(001), with two interfaces", "formula": "Zn4Zr38N18O69Si88", "method": "A stack is periodic, with two abrupt interfaces on Si(001), and has no native oxide, interlayer, hydrogen or fixed charge. The insulator has just enough extra anions to take the electrons of the faces' cut bonds. The insulator was melted and quenched between the faces by the learned potential PET-MAD, with every mass set to 25 u, under restraints that keep the channel whole, its back bonds free of anions, the anions apart and the film unpolarised. Then r²SCAN relaxed it for up to about eight steps at one k-point, with the channel's inner planes held, and lined up the two sides by the potentials at their atoms. The insulator's edges are medians over 6 cells of the glass alone, which PET-MAD quenched and r²SCAN relaxed. They are from PBE0 with 1/ε∞ of exact exchange, in one snapshot of PET-MAD's zero-point and 300 K vibrations. The channel's edges are HSE06's at r²SCAN's lattice, with the valence edge raised as spin–orbit coupling raises r²SCAN's. The code is our DFT code, but for the channel's lattice and spin–orbit shift and the glass's ε∞, which are VASP's.", "check_against_measurements": {"summary": "This method failed its check, against internal photoemission from one group on 12 channels and photoemission from seven groups on silicon. Between channels, a change in the insulator's conduction edge over the channel's valence edge was 0.68 eV off (root mean square), where 0.5 was allowed and predicting no change gives 0.70. A change of insulator was 0.69 eV off for electrons, against 0.64, and 0.87 for holes, against 0.92. Without silica, both were about twice as far off as predicting no change. Against internal photoemission, the conduction edges of insulators other than silica lay 0.5 eV too low on silicon, on average, and 0.5 eV too high on germanium. Barriers for holes were 0.7 eV too high on average, and Al₂O₃'s and HfO₂'s on silicon 0.9 to 2.3 eV too high. Nine of the alloy channels weren't compared, SiGe among them. The channel's gap, which the barrier for electrons subtracts, is unchecked, as are the density, the permittivity and the bonds.", "properties": {}}, "caveats": ["The potential feels no long-range field, and it sets where the ions near the interface end up, and so the interface's dipole. Melting eight pairs again in r²SCAN moved their mean barriers by up to 0.7 eV, and the standard errors leave that out.", "A stack has a gap if r²SCAN gives it over 0.3 eV at its one k-point. The others are averaged in, and the mean is unsound if they are the majority.", "By our own rule, a cell is partly crystallised if its cations' strongest Bragg peak is over half a perfect crystal's. Glassy ones have 0.15 to 0.4 of it, and some lie between.", "The hybrid's gaps of these glasses can miss those of real films by about 2 eV either way. Silica's is 9.9 eV against a measured 8.9 (Afanas'ev and Stesmans, 2000)."], "why_null": "On silicon, melts by this potential put the conduction edges of Al₂O₃, AlN and ZrO₂ 0.9 to 1.7 eV below those from internal photoemission, so such melts' barriers are left null where the cations are mostly Al or mostly Zr.", "against_photoemission": "This very pair wasn't compared. In the check's ZrO₂ on Si, the insulator's conduction edge over the channel's valence edge is 0.57 eV below the median of 3 series of measurements (whose values span 1.0 eV), and the barrier for holes is 0.30 eV above the median of 3 series of measurements (whose values span 0.6 eV). Nitrogen moves the valence edge, and this design may miss by another amount.", "this_stack": {"electron_barrier_ev": null, "hole_barrier_ev": null, "r2scan_gap_at_one_k_point_ev": 1.057}, "mean_of_all_stacks": {"electron_barrier_ev": null, "hole_barrier_ev": null, "percent_with_a_gap": 100.0}, "partly_crystallised": false, "strongest_bragg_peak_of_the_cations": 0.364, "mean_atom_of_the_channel_faces": {"bonds_to_insulator_anions": 2.0, "bonds_to_insulator_cations": 0.062, "bonds_along_the_face": 0.0, "share_with_under_four_bonds": 0.0}, "largest_force_left_ev_angstrom": 0.093, "quench_ps": 13.8, "structure_from_learned_potential": {"lattice_angstrom": [[10.88, 0.0, 0.0], [0.0, 10.88, 0.0], [0.0, 0.0, 29.876]], "sites_fractional": [["Si", 0.9756, 0.9768, 0.4571], ["Si", 0.2755, 0.2698, 0.463], ["Si", 0.0247, 0.5328, 0.4561], ["Si", 0.2308, 0.7331, 0.4517], ["Si", 0.516, 0.033, 0.4618], ["Si", 0.7279, 0.2338, 0.4501], ["Si", 0.4784, 0.4696, 0.4597], ["Si", 0.7643, 0.7746, 0.4586], ["Si", 0.1314, 0.3785, 0.4149], ["Si", 0.3704, 0.1266, 0.4127], ["Si", 0.1203, 0.8757, 0.4093], ["Si", 0.3719, 0.6133, 0.4114], ["Si", 0.6184, 0.3768, 0.408], ["Si", 0.8736, 0.1206, 0.4099], ["Si", 0.6177, 0.8794, 0.415], ["Si", 0.8707, 0.6281, 0.4121], ["Si", 0.0029, 0.2515, 0.3673], ["Si", 0.2494, 0.0005, 0.3654], ["Si", 0.9965, 0.7492, 0.3642], ["Si", 0.248, 0.4969, 0.3641], ["Si", 0.4951, 0.2479, 0.3643], ["Si", 0.7456, 0.9972, 0.3651], ["Si", 0.498, 0.748, 0.3675], ["Si", 0.7497, 0.501, 0.3651], ["Si", 0.125, 0.125, 0.3186], ["Si", 0.375, 0.375, 0.3186], ["Si", 0.125, 0.625, 0.3186], ["Si", 0.375, 0.875, 0.3186], ["Si", 0.625, 0.125, 0.3186], ["Si", 0.875, 0.375, 0.3186], ["Si", 0.625, 0.625, 0.3186], ["Si", 0.875, 0.875, 0.3186], ["Si", 0.0, 0.0, 0.2731], ["Si", 0.25, 0.25, 0.2731], ["Si", 0.0, 0.5, 0.2731], ["Si", 0.25, 0.75, 0.2731], ["Si", 0.5, 0.0, 0.2731], ["Si", 0.75, 0.25, 0.2731], ["Si", 0.5, 0.5, 0.2731], ["Si", 0.75, 0.75, 0.2731], ["Si", 0.125, 0.375, 0.2276], ["Si", 0.375, 0.125, 0.2276], ["Si", 0.125, 0.875, 0.2276], ["Si", 0.375, 0.625, 0.2276], ["Si", 0.625, 0.375, 0.2276], ["Si", 0.875, 0.125, 0.2276], ["Si", 0.625, 0.875, 0.2276], ["Si", 0.875, 0.625, 0.2276], ["Si", 0.0, 0.25, 0.1821], ["Si", 0.25, 0.0, 0.1821], ["Si", 0.0, 0.75, 0.1821], ["Si", 0.25, 0.5, 0.1821], ["Si", 0.5, 0.25, 0.1821], ["Si", 0.75, 0.0, 0.1821], ["Si", 0.5, 0.75, 0.1821], ["Si", 0.75, 0.5, 0.1821], ["Si", 0.125, 0.125, 0.1366], ["Si", 0.375, 0.375, 0.1366], ["Si", 0.125, 0.625, 0.1366], ["Si", 0.375, 0.875, 0.1366], ["Si", 0.625, 0.125, 0.1366], ["Si", 0.875, 0.375, 0.1366], ["Si", 0.625, 0.625, 0.1366], ["Si", 0.875, 0.875, 0.1366], ["Si", 0.008, 0.9941, 0.0892], ["Si", 0.2518, 0.2503, 0.0867], ["Si", 0.005, 0.4976, 0.0896], ["Si", 0.2438, 0.7589, 0.0878], ["Si", 0.4944, 0.0072, 0.09], ["Si", 0.7556, 0.2456, 0.0909], ["Si", 0.4999, 0.5041, 0.0914], ["Si", 0.7559, 0.747, 0.095], ["Si", 0.1276, 0.3807, 0.0394], ["Si", 0.3781, 0.1263, 0.0367], ["Si", 0.1269, 0.8815, 0.0344], ["Si", 0.3828, 0.6431, 0.046], ["Si", 0.632, 0.3764, 0.0486], ["Si", 0.8913, 0.1274, 0.0457], ["Si", 0.6408, 0.8858, 0.0549], ["Si", 0.8837, 0.6337, 0.0479], ["Si", 0.0285, 0.2224, 0.9945], ["Si", 0.2412, 0.0256, 0.9828], ["Si", 0.9626, 0.7715, 0.9932], ["Si", 0.2784, 0.5057, 0.9996], ["Si", 0.4874, 0.2909, 0.9989], ["Si", 0.7727, 0.9898, 0.0054], ["Si", 0.5511, 0.7452, 0.0082], ["Si", 0.7426, 0.5229, 0.0063], ["N", 0.4669, 0.4936, 0.7319], ["O", 0.1918, 0.4756, 0.578], ["O", 0.8135, 0.5267, 0.842], ["Zr", 0.0573, 0.5774, 0.716], ["Zr", 0.3113, 0.8156, 0.7004], ["Zr", 0.3717, 0.5557, 0.7855], ["Zr", 0.831, 0.383, 0.699], ["O", 0.9704, 0.4909, 0.5059], ["O", 0.9639, 0.9934, 0.7357], ["O", 0.1775, 0.2365, 0.6043], ["Zr", 0.1912, 0.5769, 0.8881], ["Zr", 0.0827, 0.2462, 0.9003], ["O", 0.3071, 0.7332, 0.7625], ["Zn", 0.2948, 0.1189, 0.7841], ["N", 0.4056, 0.3439, 0.4863], ["O", 0.7089, 0.7031, 0.7288], ["O", 0.9654, 0.4239, 0.7506], ["Zr", 0.099, 0.1303, 0.5522], ["Zr", 0.922, 0.756, 0.8201], ["N", 0.3695, 0.2847, 0.7836], ["O", 0.9585, 0.7055, 0.757], ["O", 0.6506, 0.3161, 0.5662], ["N", 0.9263, 0.5242, 0.6705], ["N", 0.5365, 0.1541, 0.8624], ["N", 0.3003, 0.9959, 0.8335], ["Zr", 0.6066, 0.8976, 0.6288], ["O", 0.0426, 0.8903, 0.8255], ["O", 0.5007, 0.6833, 0.8077], ["O", 0.7461, 0.0129, 0.8795], ["O", 0.3813, 0.3985, 0.9909], ["O", 0.019, 0.0261, 0.506], ["O", 0.7824, 0.7324, 0.8783], ["Zr", 0.8368, 0.3922, 0.5448], ["O", 0.1753, 0.4648, 0.6696], ["Zn", 0.116, 0.3494, 0.7848], ["Zr", 0.8277, 0.8495, 0.723], ["N", 0.1401, 0.1382, 0.9679], ["O", 0.7353, 0.3712, 0.7587], ["O", 0.3607, 0.9728, 0.7437], ["O", 0.5062, 0.8277, 0.695], ["N", 0.3018, 0.953, 0.9342], ["O", 0.5049, 0.8118, 0.5758], ["Zr", 0.8569, 0.6413, 0.6221], ["Zr", 0.4299, 0.7728, 0.9155], ["O", 0.9914, 0.6858, 0.9486], ["Zr", 0.5676, 0.3476, 0.6301], ["N", 0.5269, 0.6054, 0.9013], ["O", 0.6072, 0.1455, 0.7641], ["O", 0.9102, 0.792, 0.6645], ["Zr", 0.4087, 0.3066, 0.8511], ["Zr", 0.0938, 0.6102, 0.5477], ["Zn", 0.4103, 0.047, 0.8892], ["O", 0.2595, 0.5766, 0.9506], ["O", 0.7499, 0.5529, 0.5716], ["O", 0.2015, 0.2108, 0.506], ["O", 0.0336, 0.6549, 0.8605], ["O", 0.145, 0.7281, 0.681], ["N", 0.1293, 0.638, 0.4793], ["O", 0.4487, 0.2088, 0.5929], ["O", 0.4995, 0.5284, 0.5924], ["Zr", 0.3136, 0.1176, 0.6276], ["Zr", 0.9052, 0.5633, 0.9063], ["O", 0.2043, 0.9597, 0.6727], ["O", 0.7157, 0.0134, 0.5991], ["Zr", 0.6025, 0.6479, 0.5507], ["N", 0.5617, 0.2987, 0.9482], ["O", 0.6652, 0.4783, 0.6693], ["O", 0.7873, 0.5037, 0.9537], ["Zr", 0.7185, 0.871, 0.9222], ["O", 0.7732, 0.3002, 0.8752], ["Zr", 0.3139, 0.3648, 0.7059], ["Zr", 0.0725, 0.8604, 0.6313], ["Zr", 0.6758, 0.0375, 0.8163], ["Zr", 0.9953, 0.0788, 0.8065], ["O", 0.1229, 0.1526, 0.7634], ["O", 0.7008, 0.9643, 0.6918], ["O", 0.0552, 0.4519, 0.9041], ["N", 0.6221, 0.144, 0.4783], ["O", 0.7293, 0.2564, 0.6563], ["O", 0.2074, 0.4821, 0.7539], ["Zr", 0.0634, 0.3767, 0.6223], ["Zr", 0.3297, 0.5598, 0.6141], ["O", 0.9921, 0.7379, 0.5848], ["Zr", 0.5531, 0.3282, 0.7566], ["O", 0.3886, 0.3985, 0.6458], ["O", 0.3061, 0.8141, 0.4894], ["O", 0.6222, 0.6129, 0.9982], ["N", 0.847, 0.8715, 0.9756], ["Zr", 0.3447, 0.8786, 0.5478], ["O", 0.9518, 0.2682, 0.9503], ["N", 0.2278, 0.9968, 0.5808], ["O", 0.5673, 0.9244, 0.779], ["O", 0.7079, 0.74, 0.5073], ["O", 0.5375, 0.5527, 0.5], ["O", 0.4485, 0.0273, 0.514], ["O", 0.3823, 0.6626, 0.666], ["O", 0.2419, 0.1975, 0.6871], ["Zr", 0.516, 0.2272, 0.5287], ["O", 0.7973, 0.3176, 0.4877], ["O", 0.465, 0.0153, 0.6503], ["O", 0.8762, 0.8698, 0.4692], ["N", 0.9898, 0.0269, 0.6345], ["O", 0.6968, 0.0533, 0.9631], ["O", 0.541, 0.4391, 0.822], ["O", 0.9645, 0.5025, 0.5868], ["Zr", 0.411, 0.858, 0.8036], ["O", 0.8254, 0.1495, 0.8016], ["Zr", 0.5321, 0.0285, 0.718], ["Zr", 0.1803, 0.9272, 0.8762], ["Zr", 0.6742, 0.1862, 0.9116], ["O", 0.8047, 0.8905, 0.7949], ["O", 0.2685, 0.7503, 0.8713], ["Zr", 0.0717, 0.0988, 0.6955], ["Zr", 0.5747, 0.6368, 0.6926], ["O", 0.9707, 0.2576, 0.674], ["O", 0.5151, 0.8677, 0.8682], ["O", 0.2659, 0.2623, 0.8884], ["O", 0.2995, 0.4876, 0.8459], ["O", 0.0568, 0.0719, 0.8749], ["N", 0.9363, 0.2502, 0.5763], ["O", 0.6755, 0.7193, 0.6324], ["Zn", 0.559, 0.467, 0.935], ["Zr", 0.8499, 0.3453, 0.817], ["N", 0.5616, 0.8237, 0.9586], ["Zr", 0.8411, 0.1378, 0.6205], ["Zr", 0.6266, 0.6012, 0.847], ["O", 0.4945, 0.2476, 0.6964], ["N", 0.0202, 0.2788, 0.8319], ["O", 0.2497, 0.7142, 0.5765]]}, "structure_after_r2scan": {"lattice_angstrom": [[10.88, 0.0, 0.0], [0.0, 10.88, 0.0], [0.0, 0.0, 29.876]], "sites_fractional": [["Si", 0.9753, 0.9733, 0.4556], ["Si", 0.2756, 0.269, 0.4607], ["Si", 0.0232, 0.5294, 0.4557], ["Si", 0.2285, 0.7275, 0.4515], ["Si", 0.5169, 0.03, 0.4595], ["Si", 0.7283, 0.2303, 0.4485], ["Si", 0.4779, 0.4686, 0.4583], ["Si", 0.7645, 0.7724, 0.4577], ["Si", 0.13, 0.3772, 0.4142], ["Si", 0.3695, 0.1238, 0.4119], ["Si", 0.1207, 0.8723, 0.4091], ["Si", 0.3704, 0.6111, 0.411], ["Si", 0.6201, 0.3764, 0.4079], ["Si", 0.8741, 0.1178, 0.4093], ["Si", 0.6179, 0.8762, 0.4142], ["Si", 0.8702, 0.6257, 0.4121], ["Si", 0.0021, 0.2499, 0.3666], ["Si", 0.2482, 0.9986, 0.3648], ["Si", 0.9955, 0.7477, 0.364], ["Si", 0.2467, 0.496, 0.3634], ["Si", 0.4949, 0.2478, 0.3641], ["Si", 0.7452, 0.9956, 0.3645], ["Si", 0.4971, 0.7463, 0.3669], ["Si", 0.7495, 0.5004, 0.3645], ["Si", 0.125, 0.125, 0.3186], ["Si", 0.375, 0.375, 0.3186], ["Si", 0.125, 0.625, 0.3186], ["Si", 0.375, 0.875, 0.3186], ["Si", 0.625, 0.125, 0.3186], ["Si", 0.875, 0.375, 0.3186], ["Si", 0.625, 0.625, 0.3186], ["Si", 0.875, 0.875, 0.3186], ["Si", 0.0, 0.0, 0.2731], ["Si", 0.25, 0.25, 0.2731], ["Si", 0.0, 0.5, 0.2731], ["Si", 0.25, 0.75, 0.2731], ["Si", 0.5, 0.0, 0.2731], ["Si", 0.75, 0.25, 0.2731], ["Si", 0.5, 0.5, 0.2731], ["Si", 0.75, 0.75, 0.2731], ["Si", 0.125, 0.375, 0.2276], ["Si", 0.375, 0.125, 0.2276], ["Si", 0.125, 0.875, 0.2276], ["Si", 0.375, 0.625, 0.2276], ["Si", 0.625, 0.375, 0.2276], ["Si", 0.875, 0.125, 0.2276], ["Si", 0.625, 0.875, 0.2276], ["Si", 0.875, 0.625, 0.2276], ["Si", 0.0, 0.25, 0.1821], ["Si", 0.25, 0.0, 0.1821], ["Si", 0.0, 0.75, 0.1821], ["Si", 0.25, 0.5, 0.1821], ["Si", 0.5, 0.25, 0.1821], ["Si", 0.75, 0.0, 0.1821], ["Si", 0.5, 0.75, 0.1821], ["Si", 0.75, 0.5, 0.1821], ["Si", 0.125, 0.125, 0.1366], ["Si", 0.375, 0.375, 0.1366], ["Si", 0.125, 0.625, 0.1366], ["Si", 0.375, 0.875, 0.1366], ["Si", 0.625, 0.125, 0.1366], ["Si", 0.875, 0.375, 0.1366], ["Si", 0.625, 0.625, 0.1366], ["Si", 0.875, 0.875, 0.1366], ["Si", 0.0068, 0.9931, 0.0892], ["Si", 0.2507, 0.2505, 0.0864], ["Si", 0.0059, 0.4962, 0.0896], ["Si", 0.2431, 0.7581, 0.0881], ["Si", 0.4938, 0.0071, 0.0901], ["Si", 0.7546, 0.2451, 0.0909], ["Si", 0.5011, 0.5023, 0.0916], ["Si", 0.7552, 0.7472, 0.0951], ["Si", 0.1269, 0.3801, 0.0377], ["Si", 0.372, 0.1216, 0.0362], ["Si", 0.122, 0.8756, 0.034], ["Si", 0.3818, 0.641, 0.0467], ["Si", 0.6275, 0.3711, 0.0478], ["Si", 0.8881, 0.1247, 0.0456], ["Si", 0.6381, 0.8841, 0.0547], ["Si", 0.88, 0.6282, 0.0485], ["Si", 0.0254, 0.2194, 0.9949], ["Si", 0.2332, 0.0176, 0.9833], ["Si", 0.9587, 0.7615, 0.9937], ["Si", 0.2804, 0.5072, 0.9987], ["Si", 0.4815, 0.2837, 0.9991], ["Si", 0.773, 0.9822, 0.0054], ["Si", 0.5487, 0.7414, 0.0089], ["Si", 0.7382, 0.5184, 0.0069], ["N", 0.4615, 0.4806, 0.7317], ["O", 0.1868, 0.4675, 0.5788], ["O", 0.8115, 0.5112, 0.8438], ["Zr", 0.0501, 0.5582, 0.7183], ["Zr", 0.3024, 0.7983, 0.7024], ["Zr", 0.3695, 0.5403, 0.7867], ["Zr", 0.825, 0.3663, 0.6986], ["O", 0.9691, 0.4848, 0.5055], ["O", 0.961, 0.9784, 0.7358], ["O", 0.1767, 0.2279, 0.6047], ["Zr", 0.1885, 0.5667, 0.8876], ["Zr", 0.0787, 0.2334, 0.9013], ["O", 0.3036, 0.7152, 0.7644], ["Zn", 0.2896, 0.102, 0.7834], ["N", 0.4051, 0.3424, 0.484], ["O", 0.7009, 0.6883, 0.7267], ["O", 0.9598, 0.4066, 0.7503], ["Zr", 0.1046, 0.1262, 0.5498], ["Zr", 0.9128, 0.7394, 0.8219], ["N", 0.3634, 0.2686, 0.783], ["O", 0.9492, 0.6879, 0.7584], ["O", 0.6465, 0.3106, 0.5634], ["N", 0.9224, 0.5066, 0.6706], ["N", 0.5303, 0.1358, 0.8615], ["N", 0.2912, 0.983, 0.8338], ["Zr", 0.6054, 0.8886, 0.6288], ["O", 0.0316, 0.8763, 0.8266], ["O", 0.4997, 0.6654, 0.809], ["O", 0.7379, 0.9965, 0.8791], ["O", 0.3849, 0.4019, 0.9859], ["O", 0.0238, 0.0229, 0.5039], ["O", 0.7778, 0.7182, 0.8799], ["Zr", 0.8355, 0.3832, 0.5436], ["O", 0.1668, 0.448, 0.6712], ["Zn", 0.1129, 0.3314, 0.7856], ["Zr", 0.8214, 0.8334, 0.7252], ["N", 0.1349, 0.1331, 0.9677], ["O", 0.7291, 0.3541, 0.7582], ["O", 0.352, 0.9551, 0.744], ["O", 0.4966, 0.8127, 0.6948], ["N", 0.2902, 0.9397, 0.9349], ["O", 0.5043, 0.807, 0.5748], ["Zr", 0.8487, 0.6244, 0.623], ["Zr", 0.4161, 0.7551, 0.92], ["O", 0.9881, 0.6752, 0.9489], ["Zr", 0.5636, 0.3377, 0.6283], ["N", 0.5166, 0.5908, 0.9024], ["O", 0.5989, 0.129, 0.7637], ["O", 0.9025, 0.7741, 0.6658], ["Zr", 0.4041, 0.2878, 0.8506], ["Zr", 0.0892, 0.6025, 0.5482], ["Zn", 0.4052, 0.0277, 0.8899], ["O", 0.2652, 0.5859, 0.9499], ["O", 0.7483, 0.5441, 0.5697], ["O", 0.2037, 0.212, 0.5047], ["O", 0.0307, 0.6417, 0.861], ["O", 0.1361, 0.7117, 0.6842], ["N", 0.1264, 0.6339, 0.4795], ["O", 0.4489, 0.2013, 0.5917], ["O", 0.4991, 0.5215, 0.5919], ["Zr", 0.315, 0.1096, 0.6271], ["Zr", 0.9041, 0.5481, 0.9084], ["O", 0.1997, 0.9416, 0.6715], ["O", 0.7162, 0.0024, 0.5998], ["Zr", 0.6025, 0.644, 0.5499], ["N", 0.5536, 0.2822, 0.9478], ["O", 0.6628, 0.4676, 0.6677], ["O", 0.7855, 0.4931, 0.955], ["Zr", 0.7137, 0.8583, 0.9235], ["O", 0.7631, 0.2841, 0.8742], ["Zr", 0.3099, 0.3543, 0.7049], ["Zr", 0.0603, 0.8397, 0.6348], ["Zr", 0.6671, 0.0232, 0.8169], ["Zr", 0.9895, 0.064, 0.8067], ["O", 0.1168, 0.1398, 0.7636], ["O", 0.6936, 0.9456, 0.6934], ["O", 0.059, 0.4407, 0.9054], ["N", 0.6211, 0.1417, 0.4765], ["O", 0.7256, 0.2459, 0.6537], ["O", 0.2033, 0.4662, 0.7551], ["Zr", 0.0594, 0.365, 0.6223], ["Zr", 0.3287, 0.552, 0.612], ["O", 0.9834, 0.7252, 0.5861], ["Zr", 0.5469, 0.3108, 0.7559], ["O", 0.383, 0.39, 0.6443], ["O", 0.307, 0.8073, 0.4885], ["O", 0.6216, 0.6115, 0.9974], ["N", 0.8444, 0.862, 0.9758], ["Zr", 0.3463, 0.8742, 0.5461], ["O", 0.9472, 0.2626, 0.9503], ["N", 0.2355, 0.9982, 0.5782], ["O", 0.5567, 0.9088, 0.7815], ["O", 0.7078, 0.7344, 0.5062], ["O", 0.5324, 0.5517, 0.4997], ["O", 0.4492, 0.0208, 0.5114], ["O", 0.3733, 0.6483, 0.6661], ["O", 0.2404, 0.1834, 0.6876], ["Zr", 0.5122, 0.2223, 0.5264], ["O", 0.8013, 0.3116, 0.4861], ["O", 0.4669, 0.0075, 0.6506], ["O", 0.8742, 0.8694, 0.4693], ["N", 0.9849, 0.0099, 0.6362], ["O", 0.6951, 0.041, 0.9625], ["O", 0.5349, 0.4214, 0.8222], ["O", 0.9607, 0.4915, 0.587], ["Zr", 0.4014, 0.8393, 0.8077], ["O", 0.8197, 0.1324, 0.8014], ["Zr", 0.5242, 0.0067, 0.7193], ["Zr", 0.1719, 0.9144, 0.8767], ["Zr", 0.6666, 0.1721, 0.9118], ["O", 0.796, 0.872, 0.7943], ["O", 0.2678, 0.7402, 0.8683], ["Zr", 0.0707, 0.0833, 0.6955], ["Zr", 0.5661, 0.622, 0.6918], ["O", 0.9642, 0.2398, 0.6735], ["O", 0.499, 0.8514, 0.8705], ["O", 0.2615, 0.2447, 0.8875], ["O", 0.2944, 0.4724, 0.8464], ["O", 0.0502, 0.0592, 0.8752], ["N", 0.937, 0.2405, 0.5757], ["O", 0.6697, 0.7079, 0.6302], ["Zn", 0.5389, 0.4542, 0.9382], ["Zr", 0.8424, 0.3308, 0.817], ["N", 0.5541, 0.8162, 0.9582], ["Zr", 0.8434, 0.1267, 0.6202], ["Zr", 0.6205, 0.5819, 0.8496], ["O", 0.491, 0.2426, 0.6951], ["N", 0.0121, 0.2654, 0.8324], ["O", 0.2429, 0.7079, 0.5767]]}, "definitions": "The barrier for holes is the channel's valence edge less the insulator's, and that for electrons is the insulator's conduction edge less the channel's. By our own rule, the glass's valence edge passes over one filled level for every 20 anions, which in oxides usually puts it 0.2 to 0.7 eV under the highest, and with nitrogen can put it further. Its conduction edge passes over up to as many empty levels that are spread over fewer than ten atoms.", "run_times": ["r²SCAN and HSE06 on the channel's crystal in our DFT code (8 atoms): 26 s on 16 vCPUs (Intel Xeon).", "melt, quench and vibrations of the glass with PET-MAD, 6 runs (109 atoms): 1,376 to 2,894 s each on 4 vCPUs (AMD EPYC, Intel Xeon).", "r²SCAN relaxation of the glass in our DFT code, 6 runs (109 atoms): 301 to 935 s each on 16 vCPUs (Intel Xeon).", "levels of the glass in our DFT code, once with HSE06 and twice with dielectric-dependent PBE0, 6 runs (109 atoms): 356 to 609 s each on 16 vCPUs (AMD EPYC, Intel Xeon).", "melt and quench of the insulator on the channel with PET-MAD, 10 runs (217 atoms): 584 to 1,209 s each on 16 vCPUs (AMD EPYC, Intel Xeon).", "r²SCAN relaxation of the stack in our DFT code, 10 runs (217 atoms): 123 to 539 s each on 16 vCPUs (Intel Xeon)."]}